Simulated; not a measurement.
{"series": "interstitial H beside site 7 in a stack of amorphous HfO₂ on monolayer MoS₂, and in stacks of the same bonding, by the sheet's metal", "what_changes": "the sheet's metal", "about": "These values are gathered from the members' own records, and the series may have further members that aren't given here. A pair of members is compared in the methods that have both. The methods disagree on it if two put it in opposite orders, each by more than any stated margin, and it's otherwise too close to tell if one is within that margin. Signs are counted likewise. A percentage is null where the mean size is within the margin. Agreement between methods doesn't show that they're right.", "quantities": [{"quantity": "the formation energy of charge +1, in eV, with atoms exchanged with their elements and the Fermi level at the valence edge that each member names", "methods_and_checks": ["Plane-wave PAW DFT, with waves that fade out about a cutoff of 510 eV and end at 561, the one k-point (¼, ¼, ¼) and 0.01 eV of Gaussian smearing. The meta-GGA r²SCAN and the screened hybrid HSE06 each relaxed all the atoms, at a fixed lattice. In this stack r²SCAN has rVV10 and HSE06 has D3(BJ), and the others have no dispersion. In the model that corrects for periodic images, the sheet has its bulk crystal's permittivities over one layer's spacing, and a further 0.6 Å of vacuum, with smoothed edges, parts it from the insulator on each side. That width was fitted to the far atoms' potentials in 58 charged states of such stacks with glasses, and in five with h-BN. Each cell is a periodic stack of 200 to 350 atoms or so, and a charge's images are corrected for in a model of layered dielectrics. Each charge has the lowest form that a search found near that site with the charge kept at the defect. Where a level lies outside the stack's gap, one of its charges is only metastable, and may lie several eV over a form that gives its carrier to the bands. A layer's band edges are calculated apart, in the same functional on a k-mesh, and lined up by the potential at its inner atoms. They are the bulk material's, and lack a thin layer's confinement, though a monolayer's are those of the lone sheet. A crystal's have r²SCAN's shift from spin–orbit coupling, which nothing else has, and a glass's lie in the tails of its bands. Against 10 measured levels of dangling bonds at Si and SiC under SiO₂, HSE06 was 0.58 eV off on average (28% of the gap). That failed our check, as it did no better between like cases than predicting no change. On Si its +1/0 levels were on average 0.31 eV too low (28%), and its 0/−1 levels 0.13 eV too high (12%). On SiC those of a C adatom over a second-layer C, which may not be the measured centre, were 2.01 eV too high (62%). Against 46 measured levels of main-group defects in bulk crystals, placed in the middle of such stacks' channels, HSE06 gave a value for 43, and was 0.13 eV off on average (7% of the gap). That missed our marks, but beat predicting no change between like cases. Against 24 measured levels of transition metals placed likewise, HSE06 was 0.18 eV off on average (13% of the gap). That passed our check. Against 9 measured levels in insulators, which are less surely assigned, HSE06 gave a value for 7, and was 0.54 eV off on average (8% of the insulator's calculated gap), mostly too low. That missed our marks, but beat predicting no change between like cases. Against 36 measured valence offsets at insulators, HSE06 was 0.73 eV off on average (36% of their size), mostly too low. That missed our marks, but beat predicting no change between like cases. HSE06's isotropic hyperfine couplings were a median of 22% from 9 measured ones. That missed our marks, but beat predicting no change between like cases."], "members": [{"member": "Mo: interstitial H, 0.2 Å into the amorphous HfO₂ from interface 1, monolayer MoS₂ under amorphous HfO₂ (started beside S7), from the valence edge of monolayer MoS₂", "HSE06": -2.65, "HISS": -2.77, "r²SCAN": -2.14}, {"member": "W: interstitial H, 0.4 Å into the amorphous HfO₂ from interface 1, monolayer WS₂ under amorphous HfO₂ (started beside S7), from the valence edge of monolayer WS₂", "note": "In charge +1 and −1 the atoms ended in different forms in HSE06 and r²SCAN, so part of their difference is one of structure.", "HSE06": -2.14, "HISS": -2.26, "r²SCAN": -1.7}], "agreement": {"margin": 0.05, "all methods": {"on_each_member's_sign": {"agree": 2, "disagree": 0}, "on_each_pair's_order": {"agree": 1, "disagree": 0}}, "HISS against HSE06": {"on_each_member's_sign": {"agree": 2, "disagree": 0}, "on_each_pair's_order": {"agree": 1, "disagree": 0}, "mean_difference": -0.12, "mean_absolute_difference_as_percent_of_the_mean_size": 5.0, "mean_absolute_difference_in_changes_between_members_as_percent_of_their_mean_size": 0.0}, "r²SCAN against HSE06": {"on_each_member's_sign": {"agree": 2, "disagree": 0}, "on_each_pair's_order": {"agree": 1, "disagree": 0}, "mean_difference": 0.475, "mean_absolute_difference_as_percent_of_the_mean_size": 19.8, "mean_absolute_difference_in_changes_between_members_as_percent_of_their_mean_size": 13.7}}}, {"quantity": "the formation energy of charge −1, in eV, with atoms exchanged with their elements and the Fermi level at the valence edge that each member names", "methods_and_checks": ["Plane-wave PAW DFT, with waves that fade out about a cutoff of 510 eV and end at 561, the one k-point (¼, ¼, ¼) and 0.01 eV of Gaussian smearing. The meta-GGA r²SCAN and the screened hybrid HSE06 each relaxed all the atoms, at a fixed lattice. In this stack r²SCAN has rVV10 and HSE06 has D3(BJ), and the others have no dispersion. In the model that corrects for periodic images, the sheet has its bulk crystal's permittivities over one layer's spacing, and a further 0.6 Å of vacuum, with smoothed edges, parts it from the insulator on each side. That width was fitted to the far atoms' potentials in 58 charged states of such stacks with glasses, and in five with h-BN. Each cell is a periodic stack of 200 to 350 atoms or so, and a charge's images are corrected for in a model of layered dielectrics. Each charge has the lowest form that a search found near that site with the charge kept at the defect. Where a level lies outside the stack's gap, one of its charges is only metastable, and may lie several eV over a form that gives its carrier to the bands. A layer's band edges are calculated apart, in the same functional on a k-mesh, and lined up by the potential at its inner atoms. They are the bulk material's, and lack a thin layer's confinement, though a monolayer's are those of the lone sheet. A crystal's have r²SCAN's shift from spin–orbit coupling, which nothing else has, and a glass's lie in the tails of its bands. Against 10 measured levels of dangling bonds at Si and SiC under SiO₂, HSE06 was 0.58 eV off on average (28% of the gap). That failed our check, as it did no better between like cases than predicting no change. On Si its +1/0 levels were on average 0.31 eV too low (28%), and its 0/−1 levels 0.13 eV too high (12%). On SiC those of a C adatom over a second-layer C, which may not be the measured centre, were 2.01 eV too high (62%). Against 46 measured levels of main-group defects in bulk crystals, placed in the middle of such stacks' channels, HSE06 gave a value for 43, and was 0.13 eV off on average (7% of the gap). That missed our marks, but beat predicting no change between like cases. Against 24 measured levels of transition metals placed likewise, HSE06 was 0.18 eV off on average (13% of the gap). That passed our check. Against 9 measured levels in insulators, which are less surely assigned, HSE06 gave a value for 7, and was 0.54 eV off on average (8% of the insulator's calculated gap), mostly too low. That missed our marks, but beat predicting no change between like cases. Against 36 measured valence offsets at insulators, HSE06 was 0.73 eV off on average (36% of their size), mostly too low. That missed our marks, but beat predicting no change between like cases. HSE06's isotropic hyperfine couplings were a median of 22% from 9 measured ones. That missed our marks, but beat predicting no change between like cases."], "members": [{"member": "Mo: interstitial H, 1.0 Å into the amorphous HfO₂ from interface 1, monolayer MoS₂ under amorphous HfO₂ (started beside S7), from the valence edge of monolayer MoS₂", "HSE06": 2.8, "HISS": 3.05, "r²SCAN": 2.43}, {"member": "W: interstitial H, 1.0 Å into the amorphous HfO₂ from interface 1, monolayer WS₂ under amorphous HfO₂ (started beside S7), from the valence edge of monolayer WS₂", "note": "In charge +1 and −1 the atoms ended in different forms in HSE06 and r²SCAN, so part of their difference is one of structure.", "HSE06": 2.37, "HISS": 2.6, "r²SCAN": 2.02}], "agreement": {"margin": 0.05, "all methods": {"on_each_member's_sign": {"agree": 2, "disagree": 0}, "on_each_pair's_order": {"agree": 1, "disagree": 0}}, "HISS against HSE06": {"on_each_member's_sign": {"agree": 2, "disagree": 0}, "on_each_pair's_order": {"agree": 1, "disagree": 0}, "mean_difference": 0.24, "mean_absolute_difference_as_percent_of_the_mean_size": 9.3, "mean_absolute_difference_in_changes_between_members_as_percent_of_their_mean_size": 4.7}, "r²SCAN against HSE06": {"on_each_member's_sign": {"agree": 2, "disagree": 0}, "on_each_pair's_order": {"agree": 1, "disagree": 0}, "mean_difference": -0.36, "mean_absolute_difference_as_percent_of_the_mean_size": 13.9, "mean_absolute_difference_in_changes_between_members_as_percent_of_their_mean_size": 4.7}}}, {"quantity": "the level +1/−1, in eV over the valence edge that each member names", "methods_and_checks": ["Plane-wave PAW DFT, with waves that fade out about a cutoff of 510 eV and end at 561, the one k-point (¼, ¼, ¼) and 0.01 eV of Gaussian smearing. The meta-GGA r²SCAN and the screened hybrid HSE06 each relaxed all the atoms, at a fixed lattice. In this stack r²SCAN has rVV10 and HSE06 has D3(BJ), and the others have no dispersion. In the model that corrects for periodic images, the sheet has its bulk crystal's permittivities over one layer's spacing, and a further 0.6 Å of vacuum, with smoothed edges, parts it from the insulator on each side. That width was fitted to the far atoms' potentials in 58 charged states of such stacks with glasses, and in five with h-BN. Each cell is a periodic stack of 200 to 350 atoms or so, and a charge's images are corrected for in a model of layered dielectrics. Each charge has the lowest form that a search found near that site with the charge kept at the defect. Where a level lies outside the stack's gap, one of its charges is only metastable, and may lie several eV over a form that gives its carrier to the bands. A layer's band edges are calculated apart, in the same functional on a k-mesh, and lined up by the potential at its inner atoms. They are the bulk material's, and lack a thin layer's confinement, though a monolayer's are those of the lone sheet. A crystal's have r²SCAN's shift from spin–orbit coupling, which nothing else has, and a glass's lie in the tails of its bands. Against 10 measured levels of dangling bonds at Si and SiC under SiO₂, HSE06 was 0.58 eV off on average (28% of the gap). That failed our check, as it did no better between like cases than predicting no change. On Si its +1/0 levels were on average 0.31 eV too low (28%), and its 0/−1 levels 0.13 eV too high (12%). On SiC those of a C adatom over a second-layer C, which may not be the measured centre, were 2.01 eV too high (62%). Against 46 measured levels of main-group defects in bulk crystals, placed in the middle of such stacks' channels, HSE06 gave a value for 43, and was 0.13 eV off on average (7% of the gap). That missed our marks, but beat predicting no change between like cases. Against 24 measured levels of transition metals placed likewise, HSE06 was 0.18 eV off on average (13% of the gap). That passed our check. Against 9 measured levels in insulators, which are less surely assigned, HSE06 gave a value for 7, and was 0.54 eV off on average (8% of the insulator's calculated gap), mostly too low. That missed our marks, but beat predicting no change between like cases. Against 36 measured valence offsets at insulators, HSE06 was 0.73 eV off on average (36% of their size), mostly too low. That missed our marks, but beat predicting no change between like cases. HSE06's isotropic hyperfine couplings were a median of 22% from 9 measured ones. That missed our marks, but beat predicting no change between like cases."], "members": [{"member": "Mo: interstitial H, in charge +1, 0.2 Å into the amorphous HfO₂ from interface 1, monolayer MoS₂ under amorphous HfO₂; in charge −1, 1.0 Å into the amorphous HfO₂ from interface 1, monolayer MoS₂ under amorphous HfO₂ (started beside S7), from the valence edge of monolayer MoS₂", "HSE06": 2.72, "HISS": 2.91, "TASK": 2.56, "r²SCAN": 2.28}, {"member": "W: interstitial H, in charge +1, 0.4 Å into the amorphous HfO₂ from interface 1, monolayer WS₂ under amorphous HfO₂; in charge −1, 1.0 Å into the amorphous HfO₂ from interface 1, monolayer WS₂ under amorphous HfO₂ (started beside S7), from the valence edge of monolayer WS₂", "note": "In charge +1 and −1 the atoms ended in different forms in HSE06 and r²SCAN, so part of their difference is one of structure.", "HSE06": 2.26, "HISS": 2.43, "TASK": 2.18, "r²SCAN": 1.86}], "agreement": {"margin": 0.05, "HISS against HSE06": {"on_each_member's_sign": {"agree": 2, "disagree": 0}, "on_each_pair's_order": {"agree": 1, "disagree": 0}, "mean_difference": 0.18, "mean_absolute_difference_as_percent_of_the_mean_size": 7.2, "mean_absolute_difference_in_changes_between_members_as_percent_of_their_mean_size": 4.3}, "TASK against HSE06": {"on_each_member's_sign": {"agree": 2, "disagree": 0}, "on_each_pair's_order": {"agree": 1, "disagree": 0}, "mean_difference": -0.12, "mean_absolute_difference_as_percent_of_the_mean_size": 4.8, "mean_absolute_difference_in_changes_between_members_as_percent_of_their_mean_size": 17.4}, "r²SCAN against HSE06": {"on_each_member's_sign": {"agree": 2, "disagree": 0}, "on_each_pair's_order": {"agree": 1, "disagree": 0}, "mean_difference": -0.42, "mean_absolute_difference_as_percent_of_the_mean_size": 16.9, "mean_absolute_difference_in_changes_between_members_as_percent_of_their_mean_size": 8.7}}}]}